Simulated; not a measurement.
{"formula": "Mg4PtCu", "space_group": "I422", "property": "relaxed structure and formation energy", "method": {"name": "r²SCAN", "program": "dft", "known_error": "On alloys and other crystals with few anions or none in our tests, it missed measured formation enthalpies by 0.05 eV per atom and volumes by 1.5% on average. Its competing phases and elements may have used one too. Put on one zero, their energies agreed within 0.13 meV per atom in nine of ten, but about one magnetic run in fifty ended in another state."}, "notes": ["A learned potential took the relaxation's first steps, and DFT finished it. No distortion of lower symmetry was looked for, except any that an order of spins or orbitals brings, so the crystal may be unstable against one.", "The values with spin–orbit coupling rest on a further run, with no atom moved. All the others leave it out.", "The hull is built from a list of measured and predicted phases of these elements, in the same method. Most of those were relaxed by a learned potential and then loosely by DFT, which in a few left the potential's cell as it was.", "In our tests the cohesive energies of 22 transition metals missed by 0.4 eV per atom on average, and a compound carries its elements' errors in proportion.", "The states at the Fermi level are averaged over about 0.1 eV.", "The formation energy is relative to hcp Mg, fcc Pt and fcc Cu.", "Our list of phases has no other structure of this formula, so none was compared."], "values": {"formation_energy_eV_per_atom": -0.427, "energy_above_hull_meV_per_atom": 23, "cohesive_energy_eV_per_atom": 3.16, "band_gap_eV": 0.0, "states_at_fermi_level_per_eV_per_atom": 0.36, "unenhanced_sommerfeld_coefficient_mJ_per_K2_per_mol_of_atoms": 0.84, "density_g_per_cm3": 5.42, "volume_Å3_per_atom": 18.15, "magnetic_order": "none", "formation_energy_with_spin_orbit_eV_per_atom": -0.418, "band_gap_with_spin_orbit_eV": 0.0, "states_at_fermi_level_with_spin_orbit_per_eV_per_atom": 0.37, "dimensions_of_bonding": 3, "is_polar": false, "nearest_neighbours_Å": {"Pt–Cu": 2.65, "Mg–Pt": 2.72}, "neighbours": {"Mg": "2 Pt at 2.72 Å, 2 Cu at 2.72 Å and 11 Mg at 3.01 to 3.44 Å", "Pt": "2 Cu at 2.65 Å and 8 Mg at 2.72 Å", "Cu": "2 Pt at 2.65 Å and 8 Mg at 2.72 Å"}, "lowest_mixture_of_other_formulas": [{"formula": "Mg3Pt", "space_group": "P6_3cm", "share_of_atoms": 0.667, "formation_energy_eV_per_atom": -0.62, "structure_is_from": "the Materials Project"}, {"formula": "MgCu2", "space_group": "Fd-3m", "share_of_atoms": 0.167, "formation_energy_eV_per_atom": -0.126, "structure_is_from": "the Materials Project"}, {"formula": "Mg2Cu", "space_group": "Fddd", "share_of_atoms": 0.167, "formation_energy_eV_per_atom": -0.095, "structure_is_from": "the Materials Project"}], "energy_above_that_mixture_meV_per_atom": 23}, "structure": {"cell": {"a": 6.409, "c": 5.303}, "sites": [["Mg", "8j", 0.3285, 0.8285, 0.25], ["Pt", "2a", 0, 0, 0], ["Cu", "2b", 0, 0, 0.5]], "relaxed_in": "r²SCAN", "before_relaxation": {"source": "a calculated one from the Alexandria database", "space_group": "I422", "cell": {"a": 6.463, "c": 5.336}, "sites": [["Mg", "8j", 0.3297, 0.8297, 0.25], ["Pt", "2a", 0, 0, 0], ["Cu", "2b", 0, 0, 0.5]]}}, "notes_on_the_results": {"notes": ["The relaxed crystal is itself among the listed phases, one from Alexandria.", "No lower state came from starting with parallel or opposed spins."]}, "run_times": {"relaxation_and_ground_state": ["The learned potential PET-MAD, first guess at the structure, which DFT may not use (6 atoms): 11 s on 4 vCPUs (AMD EPYC).", "r²SCAN single point, 10 runs: from 8 s (6 atoms, 7×7×7 k-mesh, light settings) to 25 s (12 atoms, 144 k-points, spin-polarised, light settings) on 4 vCPUs (AMD EPYC), summing to 2.5 min.", "r²SCAN single point (12 atoms, 180 k-points, spin-polarised, light settings): 28 s on 16 vCPUs (AMD EPYC).", "r²SCAN relaxation (6 atoms, 7×7×7 k-mesh, 5 steps): 14 s on 4 vCPUs (AMD EPYC).", "r²SCAN relaxation (6 atoms, 768 k-points, 4 steps): 11 s on 16 vCPUs (AMD EPYC).", "r²SCAN single point with band energies (6 atoms, 432 k-points, bands at 216 k-points): 26 s on 4 vCPUs (AMD EPYC).", "r²SCAN single point with density of states (6 atoms, 192 k-points, 1,536-point k-mesh for the density of states): 22 s on 4 vCPUs (AMD EPYC).", "r²SCAN+SOC single point with density of states (6 atoms, 192 k-points, 1,536-point k-mesh for the density of states): 17 s on 16 vCPUs (AMD EPYC).", "Together these used 30 vCPU-minutes."]}}